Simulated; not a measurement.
{"formula": "HfRuIrGa", "space_group": "F-43m", "property": "Bader charges", "method": {"name": "r²SCAN, with Bader's analysis of the density", "program": "our DFT code", "known_error": "In our tests on over 100 crystals, our DFT code's and VASP's mean charges of an element differed by 0.01 e in the median, and by about 0.3 e at most, in perchlorates, where our DFT code's match a calculation with all the electrons."}, "notes": ["A Bader charge is not an oxidation state: in a salt it's usually smaller, and in an alloy it also counts how the atoms share the space.", "Our own script averages the atoms' charges, and gives any maximum of the density on a bond between two like atoms of a non-metal or metalloid to those atoms.", "Electrons between the atoms, as in an electride, count as an atom's unless the density has a maximum there.", "The values leave out spin–orbit coupling."], "values": {"mean_charges_e": {"Hf": 1.74, "Ru": -0.75, "Ir": -1.48, "Ga": 0.49}, "mean_basin_volumes_Å3": {"Hf": 11.5, "Ru": 17.3, "Ir": 20.5, "Ga": 11.8}}, "structure": {"cell": {"a": 6.254}, "sites": [["Hf", "4a", 0, 0, 0], ["Ru", "4c", 0.25, 0.25, 0.25], ["Ir", "4d", 0.75, 0.75, 0.75], ["Ga", "4b", 0.5, 0.5, 0.5]], "relaxed_in": "r²SCAN", "starting_structure": "a calculated one from the Open Quantum Materials Database"}, "ground_state": {"method": "r²SCAN", "program": "our DFT code", "energy_above_hull_meV_per_atom": 0, "magnetic_order": "none"}, "run_times": {"this_property": ["Our DFT code, r²SCAN single point with Bader charges (4 atoms, 15×15×15 k-mesh): 16 s on 4 vCPUs (AMD EPYC)."]}}